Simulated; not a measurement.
{"formula": "AuSb(PO4)2", "space_group": "C2/m", "property": "lattice thermal conductivity", "of": {"temperature_K": 300}, "method": {"name": "harmonic phonons by finite displacements in r²SCAN", "program": "Our DFT code for the forces and phonopy 4.13 for the interpolation, with our own scripts for the force constants and sums", "known_error": "In our tests of r²SCAN, 11 of 136 crystals with a measured structure had an imaginary mode, and in 7 crystals whose lowest mode was at 20i to 73i cm⁻¹, VASP's lay within 9 cm⁻¹ of it."}, "notes": ["Wavevectors q are in the reciprocal axes of the conventional cell.", "The values leave out spin–orbit coupling.", "The remaining notes are on the crystal's structure and ground state.", "In our tests on compounds of Rh, Ir, Pd, Pt or Au with oxygen or a halogen, the gap in r²SCAN was typically 30 to 50% narrower than HSE06's, which may itself be too wide.", "With spin–orbit coupling a gap in r²SCAN is usually too narrow, so it needn't be nearer the real one than the gap without."], "structure": {"cell": {"a": 8.319, "b": 5.212, "c": 8.458, "beta": 100.99}, "sites": [["Au", "2a", 0, 0, 0], ["Sb", "2c", 0, 0, 0.5], ["P", "4i", 0.3169, 0, 0.3076], ["O", "4i", 0.2174, 0, 0.4446], ["O", "4i", 0.2245, 0, 0.1393], ["O", "8j", 0.0688, 0.2614, 0.6654]], "relaxed_in": "r²SCAN", "starting_structure": "a calculated one from the Alexandria database"}, "values": {"conductivity_W_per_m_K": null}, "ground_state": {"method": "r²SCAN", "program": "our DFT code", "energy_above_hull_meV_per_atom": 30, "magnetic_order": "none"}, "notes_on_the_results": {"notes": ["No conductivity was calculated, since the Boltzmann equation needs every phonon to be real.", "There are imaginary modes at 6 of the 6 wavevectors that were calculated. The lowest calculated mode is 87i cm⁻¹ at the zone-boundary point q = (1, 0, 0). It has 98% of its kinetic energy on O. O moves furthest. So the crystal would distort at 0 K, unless zero-point motion prevents it. Heat can make such a structure stable, which harmonic phonons can't show."]}, "run_times": {"this_property": ["Our DFT code, r²SCAN single point, 27 runs (12 atoms, 144 k-points): 17 to 30 s each on 4 vCPUs (AMD EPYC), summing to 12 min.", "Our DFT code, r²SCAN single point, 74 runs (24 atoms, 72 k-points): 11 to 28 s each on 16 vCPUs, summing to 21 min.", "Our DFT code, r²SCAN DFPT permittivity and Born charges with their ground state (12 atoms, 96 k-points, further k-points of its own for the field's response): 23 s on 16 vCPUs (AMD EPYC).", "phonopy, phonon spectrum and thermal properties from given force constants (12 atoms): 4 s on 4 vCPUs (AMD EPYC).", "phonopy, phonon density of states from given force constants (12 atoms): 3 s on 4 vCPUs (AMD EPYC).", "Together these used 6.6 vCPU-hours."]}}